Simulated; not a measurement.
{"series": "H that leaves one passivated site, to end in a nearby bond (at H172, a dangling bond on C, backed by three Si) in a stack of Al₂O₃ on 4H-SiC(0001), by the charge", "what_changes": "the charge", "about": "These values are gathered from the members' own records, and the series may have further members that aren't given here. A pair of members is compared in the methods that have both. The methods disagree on it if two put it in opposite orders, each by more than any stated margin, and it's otherwise too close to tell if one is within that margin. Signs are counted likewise. A percentage is null where the mean size is within the margin. Agreement between methods doesn't show that they're right.", "quantities": [{"quantity": "the barrier from the start, in eV", "methods_and_checks": [{"for": ["no added charge"], "about": "Plane-wave PAW DFT, with waves that fade out about a cutoff of 510 eV and end at 561, the one k-point (¼, ¼, ¼) and 0.01 eV of Gaussian smearing. A learned potential proposed each route, and r²SCAN and HSE06 each relaxed its ends and its elastic band, unless a member's note says otherwise. The other hybrids are single points on HSE06's path, and the other functionals on r²SCAN's. Each member has its own lowest route, so the partner atoms can differ, as well as what the series changes. A route has a start and an end. Each is this route's own local minimum, with the reactants or the products side by side, and their lowest form can lie well under it. Against 10 measured activation energies of H₂'s reaction with dangling bonds and of the H's loss, with zero-point terms, HSE06 was 0.35 eV off on average (16% of their size). That missed our marks, but beat predicting no change between like cases. The others' mean misses were: HISS 0.36 eV (17%), r²SCAN 0.39 eV (18%). At the Si and Ge of a channel, its barriers counted from H₂ in the gas were on average 0.33 eV too low (21%), and its energies to free an H atom 0.48 eV too high (18%). Some of the measured barriers count from H₂ dissolved in the oxide, which could move that first error by 0.1 eV (6%) either way. Those are all in Si, SiGe, SiC or SiO₂, and no other material's, passivant's or step's energy was checked. On Al₂O₃ on 4H-SiC(0001): The disorder of so small a cell leaves a built-in field of about 0.9 V/nm in the film, in HSE06, which shifts its levels with depth."}, {"for": ["+1"], "about": "Plane-wave PAW DFT, with waves that fade out about a cutoff of 510 eV and end at 561, the one k-point (¼, ¼, ¼) and 0.01 eV of Gaussian smearing. A learned potential proposed each route, and r²SCAN and HSE06 each relaxed its ends and its elastic band, unless a member's note says otherwise. The other hybrids are single points on HSE06's path, and the other functionals on r²SCAN's. Each member has its own lowest route, so the partner atoms can differ, as well as what the series changes. A route has a start and an end. Each is this route's own local minimum, with the reactants or the products side by side, and their lowest form can lie well under it. Against 10 measured activation energies of H₂'s reaction with dangling bonds and of the H's loss, with zero-point terms, HSE06 was 0.35 eV off on average (16% of their size). That missed our marks, but beat predicting no change between like cases. The others' mean misses were: HISS 0.36 eV (17%), r²SCAN 0.39 eV (18%). At the Si and Ge of a channel, its barriers counted from H₂ in the gas were on average 0.33 eV too low (21%), and its energies to free an H atom 0.48 eV too high (18%). Some of the measured barriers count from H₂ dissolved in the oxide, which could move that first error by 0.1 eV (6%) either way. Those are all in Si, SiGe, SiC or SiO₂, and no other material's, passivant's or step's energy was checked. For Al₂O₃ on 4H-SiC(0001), the HSE06 barrier for holes from 4H-SiC into amorphous Al₂O₃, at its (0001) face, is 0.25 eV (14%) under one laboratory's measurement. For Al₂O₃ on 4H-SiC(0001), the HSE06 barrier for electrons from 4H-SiC into amorphous Al₂O₃, at its (0001) face, is 0.89 eV (57%) under one laboratory's measurement. On Al₂O₃ on 4H-SiC(0001): The disorder of so small a cell leaves a built-in field of about 0.9 V/nm in the film, in HSE06, which shifts its levels with depth."}], "members": [{"member": "no added charge", "note": "It breaks C4–Al249 and C14–H286. It forms C4–H286 and C14–Al261. In HSE06 C14 doesn't end bare, but bonded to Al261 too. In HSE06 H286 ends on C4 alone, and not midway in a bond. In r²SCAN another route's end, with the products placed otherwise, lies 0.95 eV under this one's, so the barrier from there is that much higher. The two paths differ in whether Al249–H286 changes, so some of the functionals' spread may come from that.", "HSE06": 3.06, "HISS": 3.3, "r²SCAN": 3.01, "RPBE": 2.9}, {"member": "+1", "note": "It breaks C4–Al249 and C14–H286. It forms C4–H286 and Al249–H286. In r²SCAN another route's end, with the products placed otherwise, lies 0.37 eV under this one's, so the barrier from there is that much higher.", "HSE06": 2.82, "HISS": 2.81}], "agreement": {"margin": 0.05, "all methods": {"on_each_member's_sign": {"agree": 2, "disagree": 0}, "on_each_pair's_order": {"agree": 1, "disagree": 0}}, "HISS against HSE06": {"on_each_member's_sign": {"agree": 2, "disagree": 0}, "on_each_pair's_order": {"agree": 1, "disagree": 0}, "mean_difference": 0.115, "mean_absolute_difference_as_percent_of_the_mean_size": 4.3, "mean_absolute_difference_in_changes_between_members_as_percent_of_their_mean_size": 104.2}}}, {"quantity": "the reverse barrier, in eV", "methods_and_checks": [{"for": ["no added charge"], "about": "Plane-wave PAW DFT, with waves that fade out about a cutoff of 510 eV and end at 561, the one k-point (¼, ¼, ¼) and 0.01 eV of Gaussian smearing. A learned potential proposed each route, and r²SCAN and HSE06 each relaxed its ends and its elastic band, unless a member's note says otherwise. The other hybrids are single points on HSE06's path, and the other functionals on r²SCAN's. Each member has its own lowest route, so the partner atoms can differ, as well as what the series changes. A route has a start and an end. Each is this route's own local minimum, with the reactants or the products side by side, and their lowest form can lie well under it. Against 10 measured activation energies of H₂'s reaction with dangling bonds and of the H's loss, with zero-point terms, HSE06 was 0.35 eV off on average (16% of their size). That missed our marks, but beat predicting no change between like cases. The others' mean misses were: HISS 0.36 eV (17%), r²SCAN 0.39 eV (18%). At the Si and Ge of a channel, its barriers counted from H₂ in the gas were on average 0.33 eV too low (21%), and its energies to free an H atom 0.48 eV too high (18%). Some of the measured barriers count from H₂ dissolved in the oxide, which could move that first error by 0.1 eV (6%) either way. Those are all in Si, SiGe, SiC or SiO₂, and no other material's, passivant's or step's energy was checked. On Al₂O₃ on 4H-SiC(0001): The disorder of so small a cell leaves a built-in field of about 0.9 V/nm in the film, in HSE06, which shifts its levels with depth."}, {"for": ["+1"], "about": "Plane-wave PAW DFT, with waves that fade out about a cutoff of 510 eV and end at 561, the one k-point (¼, ¼, ¼) and 0.01 eV of Gaussian smearing. A learned potential proposed each route, and r²SCAN and HSE06 each relaxed its ends and its elastic band, unless a member's note says otherwise. The other hybrids are single points on HSE06's path, and the other functionals on r²SCAN's. Each member has its own lowest route, so the partner atoms can differ, as well as what the series changes. A route has a start and an end. Each is this route's own local minimum, with the reactants or the products side by side, and their lowest form can lie well under it. Against 10 measured activation energies of H₂'s reaction with dangling bonds and of the H's loss, with zero-point terms, HSE06 was 0.35 eV off on average (16% of their size). That missed our marks, but beat predicting no change between like cases. The others' mean misses were: HISS 0.36 eV (17%), r²SCAN 0.39 eV (18%). At the Si and Ge of a channel, its barriers counted from H₂ in the gas were on average 0.33 eV too low (21%), and its energies to free an H atom 0.48 eV too high (18%). Some of the measured barriers count from H₂ dissolved in the oxide, which could move that first error by 0.1 eV (6%) either way. Those are all in Si, SiGe, SiC or SiO₂, and no other material's, passivant's or step's energy was checked. For Al₂O₃ on 4H-SiC(0001), the HSE06 barrier for holes from 4H-SiC into amorphous Al₂O₃, at its (0001) face, is 0.25 eV (14%) under one laboratory's measurement. For Al₂O₃ on 4H-SiC(0001), the HSE06 barrier for electrons from 4H-SiC into amorphous Al₂O₃, at its (0001) face, is 0.89 eV (57%) under one laboratory's measurement. On Al₂O₃ on 4H-SiC(0001): The disorder of so small a cell leaves a built-in field of about 0.9 V/nm in the film, in HSE06, which shifts its levels with depth."}], "members": [{"member": "no added charge", "note": "It breaks C4–Al249 and C14–H286. It forms C4–H286 and C14–Al261. In HSE06 C14 doesn't end bare, but bonded to Al261 too. In HSE06 H286 ends on C4 alone, and not midway in a bond. In r²SCAN another route's end, with the products placed otherwise, lies 0.95 eV under this one's, so the barrier from there is that much higher. The two paths differ in whether Al249–H286 changes, so some of the functionals' spread may come from that.", "HSE06": 1.42, "HISS": 1.6, "r²SCAN": 1.37, "RPBE": 1.25}, {"member": "+1", "note": "It breaks C4–Al249 and C14–H286. It forms C4–H286 and Al249–H286. In r²SCAN another route's end, with the products placed otherwise, lies 0.37 eV under this one's, so the barrier from there is that much higher.", "HSE06": 1.91, "HISS": 2.2, "r²SCAN": 1.81}], "agreement": {"margin": 0.05, "all methods": {"on_each_member's_sign": {"agree": 2, "disagree": 0}, "on_each_pair's_order": {"agree": 1, "disagree": 0}}, "HISS against HSE06": {"on_each_member's_sign": {"agree": 2, "disagree": 0}, "on_each_pair's_order": {"agree": 1, "disagree": 0}, "mean_difference": 0.235, "mean_absolute_difference_as_percent_of_the_mean_size": 14.1, "mean_absolute_difference_in_changes_between_members_as_percent_of_their_mean_size": 22.4}, "r²SCAN against HSE06": {"on_each_member's_sign": {"agree": 2, "disagree": 0}, "on_each_pair's_order": {"agree": 1, "disagree": 0}, "mean_difference": -0.075, "mean_absolute_difference_as_percent_of_the_mean_size": 4.5, "mean_absolute_difference_in_changes_between_members_as_percent_of_their_mean_size": 10.2}}}, {"quantity": "the reaction energy, in eV", "methods_and_checks": [{"for": ["no added charge"], "about": "Plane-wave PAW DFT, with waves that fade out about a cutoff of 510 eV and end at 561, the one k-point (¼, ¼, ¼) and 0.01 eV of Gaussian smearing. A learned potential proposed each route, and r²SCAN and HSE06 each relaxed its ends and its elastic band, unless a member's note says otherwise. The other hybrids are single points on HSE06's path, and the other functionals on r²SCAN's. Each member has its own lowest route, so the partner atoms can differ, as well as what the series changes. A route has a start and an end. Each is this route's own local minimum, with the reactants or the products side by side, and their lowest form can lie well under it. Against 10 measured activation energies of H₂'s reaction with dangling bonds and of the H's loss, with zero-point terms, HSE06 was 0.35 eV off on average (16% of their size). That missed our marks, but beat predicting no change between like cases. The others' mean misses were: HISS 0.36 eV (17%), r²SCAN 0.39 eV (18%). At the Si and Ge of a channel, its barriers counted from H₂ in the gas were on average 0.33 eV too low (21%), and its energies to free an H atom 0.48 eV too high (18%). Some of the measured barriers count from H₂ dissolved in the oxide, which could move that first error by 0.1 eV (6%) either way. Those are all in Si, SiGe, SiC or SiO₂, and no other material's, passivant's or step's energy was checked. On Al₂O₃ on 4H-SiC(0001): The disorder of so small a cell leaves a built-in field of about 0.9 V/nm in the film, in HSE06, which shifts its levels with depth."}, {"for": ["+1"], "about": "Plane-wave PAW DFT, with waves that fade out about a cutoff of 510 eV and end at 561, the one k-point (¼, ¼, ¼) and 0.01 eV of Gaussian smearing. A learned potential proposed each route, and r²SCAN and HSE06 each relaxed its ends and its elastic band, unless a member's note says otherwise. The other hybrids are single points on HSE06's path, and the other functionals on r²SCAN's. Each member has its own lowest route, so the partner atoms can differ, as well as what the series changes. A route has a start and an end. Each is this route's own local minimum, with the reactants or the products side by side, and their lowest form can lie well under it. Against 10 measured activation energies of H₂'s reaction with dangling bonds and of the H's loss, with zero-point terms, HSE06 was 0.35 eV off on average (16% of their size). That missed our marks, but beat predicting no change between like cases. The others' mean misses were: HISS 0.36 eV (17%), r²SCAN 0.39 eV (18%). At the Si and Ge of a channel, its barriers counted from H₂ in the gas were on average 0.33 eV too low (21%), and its energies to free an H atom 0.48 eV too high (18%). Some of the measured barriers count from H₂ dissolved in the oxide, which could move that first error by 0.1 eV (6%) either way. Those are all in Si, SiGe, SiC or SiO₂, and no other material's, passivant's or step's energy was checked. For Al₂O₃ on 4H-SiC(0001), the HSE06 barrier for holes from 4H-SiC into amorphous Al₂O₃, at its (0001) face, is 0.25 eV (14%) under one laboratory's measurement. For Al₂O₃ on 4H-SiC(0001), the HSE06 barrier for electrons from 4H-SiC into amorphous Al₂O₃, at its (0001) face, is 0.89 eV (57%) under one laboratory's measurement. On Al₂O₃ on 4H-SiC(0001): The disorder of so small a cell leaves a built-in field of about 0.9 V/nm in the film, in HSE06, which shifts its levels with depth."}], "members": [{"member": "no added charge", "note": "It breaks C4–Al249 and C14–H286. It forms C4–H286 and C14–Al261. In HSE06 C14 doesn't end bare, but bonded to Al261 too. In HSE06 H286 ends on C4 alone, and not midway in a bond. In r²SCAN another route's end, with the products placed otherwise, lies 0.95 eV under this one's, so the barrier from there is that much higher. The two paths differ in whether Al249–H286 changes, so some of the functionals' spread may come from that.", "HSE06": 1.63, "HISS": 1.69, "r²SCAN": 1.65, "RPBE": 1.65}, {"member": "+1", "note": "It breaks C4–Al249 and C14–H286. It forms C4–H286 and Al249–H286. In r²SCAN another route's end, with the products placed otherwise, lies 0.37 eV under this one's, so the barrier from there is that much higher.", "HSE06": 0.91, "HISS": 0.61}], "agreement": {"margin": 0.05, "all methods": {"on_each_member's_sign": {"agree": 2, "disagree": 0}, "on_each_pair's_order": {"agree": 1, "disagree": 0}}, "HISS against HSE06": {"on_each_member's_sign": {"agree": 2, "disagree": 0}, "on_each_pair's_order": {"agree": 1, "disagree": 0}, "mean_difference": -0.12, "mean_absolute_difference_as_percent_of_the_mean_size": 14.2, "mean_absolute_difference_in_changes_between_members_as_percent_of_their_mean_size": 50.0}}}, {"quantity": "the top's height over the separated reactants, with the site neutral, any molecule in the gas and any carrier at the band edge of 4H-SiC, in eV", "methods_and_checks": [{"for": ["no added charge"], "about": "Plane-wave PAW DFT, with waves that fade out about a cutoff of 510 eV and end at 561, the one k-point (¼, ¼, ¼) and 0.01 eV of Gaussian smearing. A learned potential proposed each route, and r²SCAN and HSE06 each relaxed its ends and its elastic band, unless a member's note says otherwise. The other hybrids are single points on HSE06's path, and the other functionals on r²SCAN's. Each member has its own lowest route, so the partner atoms can differ, as well as what the series changes. A route has a start and an end. Each is this route's own local minimum, with the reactants or the products side by side, and their lowest form can lie well under it. Against 10 measured activation energies of H₂'s reaction with dangling bonds and of the H's loss, with zero-point terms, HSE06 was 0.35 eV off on average (16% of their size). That missed our marks, but beat predicting no change between like cases. The others' mean misses were: HISS 0.36 eV (17%), r²SCAN 0.39 eV (18%). At the Si and Ge of a channel, its barriers counted from H₂ in the gas were on average 0.33 eV too low (21%), and its energies to free an H atom 0.48 eV too high (18%). Some of the measured barriers count from H₂ dissolved in the oxide, which could move that first error by 0.1 eV (6%) either way. Those are all in Si, SiGe, SiC or SiO₂, and no other material's, passivant's or step's energy was checked. On Al₂O₃ on 4H-SiC(0001): The disorder of so small a cell leaves a built-in field of about 0.9 V/nm in the film, in HSE06, which shifts its levels with depth."}, {"for": ["+1"], "about": "Plane-wave PAW DFT, with waves that fade out about a cutoff of 510 eV and end at 561, the one k-point (¼, ¼, ¼) and 0.01 eV of Gaussian smearing. A learned potential proposed each route, and r²SCAN and HSE06 each relaxed its ends and its elastic band, unless a member's note says otherwise. The other hybrids are single points on HSE06's path, and the other functionals on r²SCAN's. Each member has its own lowest route, so the partner atoms can differ, as well as what the series changes. A route has a start and an end. Each is this route's own local minimum, with the reactants or the products side by side, and their lowest form can lie well under it. Against 10 measured activation energies of H₂'s reaction with dangling bonds and of the H's loss, with zero-point terms, HSE06 was 0.35 eV off on average (16% of their size). That missed our marks, but beat predicting no change between like cases. The others' mean misses were: HISS 0.36 eV (17%), r²SCAN 0.39 eV (18%). At the Si and Ge of a channel, its barriers counted from H₂ in the gas were on average 0.33 eV too low (21%), and its energies to free an H atom 0.48 eV too high (18%). Some of the measured barriers count from H₂ dissolved in the oxide, which could move that first error by 0.1 eV (6%) either way. Those are all in Si, SiGe, SiC or SiO₂, and no other material's, passivant's or step's energy was checked. For Al₂O₃ on 4H-SiC(0001), the HSE06 barrier for holes from 4H-SiC into amorphous Al₂O₃, at its (0001) face, is 0.25 eV (14%) under one laboratory's measurement. For Al₂O₃ on 4H-SiC(0001), the HSE06 barrier for electrons from 4H-SiC into amorphous Al₂O₃, at its (0001) face, is 0.89 eV (57%) under one laboratory's measurement. On Al₂O₃ on 4H-SiC(0001): The disorder of so small a cell leaves a built-in field of about 0.9 V/nm in the film, in HSE06, which shifts its levels with depth."}], "members": [{"member": "no added charge", "note": "It breaks C4–Al249 and C14–H286. It forms C4–H286 and C14–Al261. In HSE06 C14 doesn't end bare, but bonded to Al261 too. In HSE06 H286 ends on C4 alone, and not midway in a bond. In r²SCAN another route's end, with the products placed otherwise, lies 0.95 eV under this one's, so the barrier from there is that much higher. The two paths differ in whether Al249–H286 changes, so some of the functionals' spread may come from that.", "HSE06": 3.06, "HISS": 3.29, "r²SCAN": 3.01, "RPBE": 2.9}, {"member": "+1", "note": "It breaks C4–Al249 and C14–H286. It forms C4–H286 and Al249–H286. In r²SCAN another route's end, with the products placed otherwise, lies 0.37 eV under this one's, so the barrier from there is that much higher.", "HSE06": 2.73, "HISS": 2.67, "r²SCAN": 2.97}], "agreement": {"margin": 0.05, "all methods": {"on_each_member's_sign": {"agree": 2, "disagree": 0}, "on_each_pair's_order": {"agree": 0, "disagree": 0, "too_close_to_tell": 1}}, "HISS against HSE06": {"on_each_member's_sign": {"agree": 2, "disagree": 0}, "on_each_pair's_order": {"agree": 1, "disagree": 0}, "mean_difference": 0.085, "mean_absolute_difference_as_percent_of_the_mean_size": 5.0, "mean_absolute_difference_in_changes_between_members_as_percent_of_their_mean_size": 87.9}, "r²SCAN against HSE06": {"on_each_member's_sign": {"agree": 2, "disagree": 0}, "on_each_pair's_order": {"agree": 0, "disagree": 0, "too_close_to_tell": 1}, "mean_difference": 0.095, "mean_absolute_difference_as_percent_of_the_mean_size": 5.0, "mean_absolute_difference_in_changes_between_members_as_percent_of_their_mean_size": 87.9}}}]}